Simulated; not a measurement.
{"material": "amorphous Ti₅₇Hf₂₆Ta₁₇ oxide", "nominal_atomic_percent": {"Hf": 8.43, "O": 67.59, "Ta": 5.51, "Ti": 18.48}, "how_its_cells_were_made": "The learned potential PET-MAD-S 1.6 cooled 6 melts of about 100 atoms (starting temperature 3000 to 4200 K) at 67 to 93 K/ps, with its pressure corrected to DFT's, to 45% of their starting temperature, and then to 300 K in a few ps. VASP, in r²SCAN+rVV10 without spin, then relaxed each glass's atoms and volume at 0 K. Springs kept the hot anions from pairing. So fast a quench leaves more disorder than a real glass has, and the composition may really crystallise or unmix.", "cell": "Number 3 of 6. One cell's values scatter about the glass's.", "atoms_in_the_cell": {"Hf": 9, "O": 66, "Ta": 4, "Ti": 19}, "structure": {"method": "A learned potential's quench, last relaxed in r²SCAN+rVV10 by our DFT code.", "cubic_cell_side_angstrom": 10.403, "positions_angstrom": {"Hf": [[0.36, 5.21, 7.21], [7.95, 3.74, 5.29], [10.25, 2.83, 2.39], [6.77, 8.96, 8.72], [3.26, 8.88, 9.87], [7.65, 0.93, 3.48], [5.51, 9.24, 1.67], [9.32, 4.94, 10.21], [5.16, 1.92, 5.62]], "O": [[4.58, 3.88, 5.3], [3.61, 6.16, 3.52], [6.4, 6.68, 8.59], [10.09, 9.73, 6.98], [8.94, 1.11, 1.73], [2.59, 3.29, 9.82], [1.79, 1.64, 1.6], [1.91, 1.02, 9.17], [10.28, 3.14, 0.36], [10.15, 9.12, 1.74], [4.23, 0.17, 6.13], [8.9, 4.49, 1.83], [4.88, 8.94, 3.54], [1.54, 6.16, 5.57], [2.85, 9.11, 7.84], [4.3, 5.34, 0.34], [9.31, 6.26, 8.29], [3.94, 1.63, 3.87], [6.96, 0.47, 8.12], [7.26, 5.26, 6.67], [0.76, 4.8, 9.23], [4.81, 2.33, 0.54], [5.32, 8.32, 10.12], [7.94, 8.17, 7.24], [0.7, 1.57, 3.97], [7.25, 5.12, 10.17], [6.79, 10.22, 0.14], [9.72, 7.53, 5.41], [3.8, 10.37, 0.97], [0.87, 3.18, 7.3], [9.07, 1.86, 6.22], [4.37, 0.51, 9.04], [1.38, 8.49, 10.22], [7.0, 2.64, 9.33], [6.75, 7.81, 5.02], [7.24, 5.17, 4.11], [3.37, 6.98, 8.98], [6.18, 4.18, 2.03], [6.45, 0.22, 5.04], [8.87, 3.79, 8.32], [0.99, 7.31, 7.62], [9.69, 6.73, 0.54], [3.43, 3.65, 2.35], [9.71, 4.81, 5.46], [5.13, 4.32, 8.38], [4.57, 6.22, 6.56], [6.77, 2.8, 6.73], [3.75, 2.38, 7.15], [1.31, 7.08, 3.02], [2.14, 9.6, 3.42], [6.41, 2.59, 4.09], [2.52, 5.2, 7.6], [9.69, 1.34, 8.9], [3.62, 8.02, 1.55], [7.56, 9.33, 2.48], [5.48, 8.59, 7.15], [1.87, 5.86, 0.84], [9.09, 10.06, 4.45], [0.87, 4.47, 3.19], [5.98, 0.93, 2.27], [6.44, 6.99, 1.58], [8.96, 6.88, 3.17], [8.8, 2.64, 3.75], [8.79, 8.94, 9.56], [3.4, 8.19, 5.39], [1.64, 0.73, 6.22]], "Ta": [[5.12, 2.76, 2.49], [2.86, 7.28, 6.98], [9.67, 8.19, 8.0], [0.75, 2.65, 9.05]], "Ti": [[2.94, 0.63, 7.39], [6.33, 6.84, 6.66], [8.24, 1.87, 7.97], [0.17, 6.16, 4.35], [5.73, 6.34, 10.4], [2.27, 0.93, 3.3], [2.75, 5.25, 9.71], [3.07, 1.57, 0.21], [10.26, 0.61, 5.64], [7.49, 5.53, 2.44], [5.26, 9.23, 5.37], [5.91, 1.27, 9.75], [2.5, 5.19, 2.52], [6.92, 4.47, 8.38], [8.73, 9.85, 1.05], [4.02, 4.27, 6.91], [8.46, 8.21, 4.3], [0.67, 7.58, 1.23], [3.18, 7.97, 3.35]]}}, "density": {"method": "The volume that VASP's r²SCAN+rVV10 gave after the learned potential's quench.", "known_error": "It was 4% from the measured density (root mean square) in 45 oxide glasses and dense films.", "g_per_cm3": 6.33}, "thermal_conductivity": {"method": "Calculated by the harmonic theory of Allen and Feldman, in r²SCAN+rVV10 without spin, by our plane-wave PAW DFT code. That relaxed the cell's atoms again at its volume, to 0.003 eV/Å, and found its force constants by perturbation theory, at 500 eV and Γ. They were interpolated to 4×4×4 wavevectors, with the long-ranged forces of the Born charges. A mode's diffusivity sums its couplings to the others by the heat flux, and we gave that sum's delta function a Gaussian's standard deviation of 1.2 meV, which is four spacings of the lower half of the modes. The modes have Bose–Einstein statistics, and the structure is frozen at every temperature. Anharmonicity, the long free paths of sound waves, any electrons' heat and a film's interfaces are left out.", "known_error": "It usually reads low, and it failed its check on films. For about 55 bulk oxide glasses at room temperature, it gave a median 0.8 of the measured value, and 0.65 to 1.1 for eight in ten. About a quarter of those were measured as diffusivities, which we multiplied by our own heat capacities. For 19 oxide and nitride films the median was 0.8 too, but that range was 0.5 to 1.6, and it predicted the changes between one laboratory's films no better than assuming none. In–Zn and In–Ga–Zn oxides read 0.45 to 0.75, and no oxide of Hf or Zr could be checked. Other temperatures are nearly unchecked, and the cold values can be much lower still, as Si₃N₄'s was at 100 K.", "at_300_k_w_per_m_k": 0.964, "along_x_y_and_z_at_300_k_w_per_m_k": [0.964, 0.985, 0.944], "by_temperature_w_per_m_k": {"100 K": 0.419, "150 K": 0.616, "200 K": 0.769, "250 K": 0.882, "300 K": 0.964, "400 K": 1.07, "500 K": 1.13, "600 K": 1.17}}, "dielectric_response": {"method": "Perturbation theory in r²SCAN+rVV10 by our DFT code, on a shifted 2×2×2 mesh, with the ions' part from the harmonic modes at Γ. One soft mode can dominate that part in a cell.", "known_error": "These weren't themselves checked against measurements. In 356 oxide cells both constants were a median 2% above those of a method in VASP, whose static constant erred by about 25% against measured oxides. That one was 1.6 to 1.8 times too high for five of nine films with much La or Zr, and only 0.4 to 0.6 of the four highest measured constants, those of Nb₂O₅, SrTa₂O₆, LaLuO₃ and a bismuth borate.", "electronic_dielectric_constant": 5.23, "static_dielectric_constant": 26.4, "mean_born_charges_e": {"Hf": 5.33, "O": -2.6, "Ta": 6.36, "Ti": 5.16}}, "run_times": ["r²SCAN+rVV10 relaxation, perturbation theory with a field and Allen–Feldman sums in our DFT code (98 atoms): 544 s on 16 vCPUs (AMD EPYC)."]}